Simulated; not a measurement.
{"formula": "AgMoF6", "space_group": "P-1", "property": "a calculation that gave no result", "of": {"calculation": "the phonons' Boltzmann equation", "settings": {"functional": "r2SCAN+U", "temperature": 300, "grain": 100}}, "method": {"name": "the phonons' Boltzmann equation, for the crystal as relaxed in r²SCAN+U (U = 2.7 eV on Mo)", "program": "dft"}, "notes": ["The remaining notes are on the crystal's structure and ground state.", "The gap in r²SCAN+U may be too narrow, but a U on Mo or W can also open a gap in a crystal that is really a metal.", "r²SCAN+U can choose the wrong magnetic order, or give one to a crystal that really has none.", "A U can give moments to a compound with one d electron that really has none, as it does the metal SrVO₃, and VO₂, whose ions really pair."], "caution": "Some of these results are doubtful; see the notes after them.", "structure": {"cell": {"a": 5.108, "b": 5.257, "c": 6.091, "alpha": 116.05, "beta": 90.23, "gamma": 118.69}, "sites": [["Ag", "1a", 0, 0, 0], ["Mo", "1f", 0.5, 0, 0.5], ["F", "2i", 0.122, 0.8403, 0.2884], ["F", "2i", 0.287, 0.8503, 0.7178], ["F", "2i", 0.4366, 0.5746, 0.2909]], "relaxed_in": "r²SCAN+U (U = 2.7 eV on Mo)", "starting_structure": "a guess, made by putting other elements into another crystal's structure, and relaxing or resizing it with learned potentials"}, "ground_state": {"method": "r²SCAN+U", "program": "dft", "energy_above_hull_meV_per_atom": 0, "magnetic_order": "ferromagnetic", "kind_of_order_is_decided_in_this_method": false}, "notes_on_the_results": {"notes": ["Those differ slightly, which adds to the error of any difference between the runs, and can by itself fail a check.", "The conductivity isn't settled, since the fitted force constants miss the cubic forces by 31.7%, where the limit is 25%. That is a failure of the fit, which in a magnet or a metal can come of the electrons changing their state as the atoms move.", "The remaining notes are on the crystal's structure and ground state.", "The magnetic order is undecided, since the lowest states are too close to rank with confidence.", "The gap depends on the order: in r²SCAN+U and on the same k-points, another state, with opposed spins and no net moment, has a gap that is 0.24 eV wider."]}, "run_times": {"this_calculation": ["Drawing of randomly displaced supercells: 1 s on 4 vCPUs (Intel Xeon).", "r²SCAN+U single point, 148 runs (spin-polarised): from 18 s (24 atoms, 24 k-points) to 2.8 min (40 atoms, 24 k-points) on 16 vCPUs, summing to 1.8 h.", "r²SCAN+U single point, 32 runs (spin-polarised): from 35 s (24 atoms, 12 k-points) to 2.5 min (32 atoms, 2×2×2 k-mesh) on 4 vCPUs (AMD EPYC), summing to 31 min.", "r²SCAN+U single point, 2 runs (40 atoms, spin-polarised): 7.4 min (12 k-points) and 12 min (24 k-points) on 16 vCPUs (AMD EPYC).", "PBEsol+U single point, 4 runs (8 atoms, spin-polarised): from 7 s (48 k-points, light settings) to 14 s (100 k-points) on 4 vCPUs (AMD EPYC), summing to 41 s.", "PBEsol+U search for the lowest filling of the orbitals, 2 runs (8 atoms, 3×3×3 k-mesh, spin-polarised, light settings): 7 to 40 s each on 4 vCPUs (AMD EPYC).", "PBEsol+U relaxation, 3 runs (8 atoms, spin-polarised): from 20 s (294 k-points, 2 steps) to 23 s (80 k-points, 11 steps) on 16 vCPUs (AMD EPYC), summing to 65 s.", "PBEsol+U single point with band energies, 3 runs (8 atoms, 294 k-points, spin-polarised): from 11 s (bands at 29 k-points) to 15 s (bands at 261 k-points) on 16 vCPUs (AMD EPYC), summing to 37 s.", "PBEsol+U DFPT permittivity and Born charges with their ground state (8 atoms, 180 k-points, further k-points of its own for the field's response, spin-polarised): 48 s on 16 vCPUs (AMD EPYC).", "phono3py, harmonic phonons, after a fit of force constants to given forces (8 atoms, 1,331 q-points): 63 s on 16 vCPUs (AMD EPYC).", "Together these used 38 vCPU-hours."]}}